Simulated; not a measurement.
{"material": "amorphous Hf₀.₇Nb₀.₃O₁.₅₆N₀.₃₉ on SiGe₃", "family": "amorphous insulators on silicon, germanium and other cubic channels", "design": {"channel": "SiGe3", "host": "Hf", "guest": "Nb", "share": 0.3, "nitrogen": 0.2}, "what": "one periodic stack of amorphous Hf₀.₇Nb₀.₃O₁.₅₆N₀.₃₉ and SiGe₃(001), with two interfaces", "formula": "Hf28Nb12Ge64N18O75Si24", "method": "A stack is periodic, with two abrupt interfaces on SiGe₃(001), and has no native oxide, interlayer, hydrogen or fixed charge. The insulator has just enough extra anions to take the electrons of the faces' cut bonds. The channel is an unstrained, ordered cell of eight atoms, and not a random alloy. The insulator was melted and quenched between the faces by the learned potential PET-MAD, with every mass set to 25 u, under restraints that keep the channel whole, its back bonds free of anions, the anions apart and the film unpolarised. Then r²SCAN relaxed it for up to about eight steps at one k-point, with the channel's inner planes held, and lined up the two sides by the potentials at their atoms. The insulator's edges are medians over 6 cells of the glass alone, which PET-MAD quenched and r²SCAN relaxed. They are from PBE0 with 1/ε∞ of exact exchange, in one snapshot of PET-MAD's zero-point and 300 K vibrations. The channel's edges are HSE06's at r²SCAN's lattice, with the valence edge raised as spin–orbit coupling raises r²SCAN's. The code is our DFT code, but for the channel's lattice and spin–orbit shift and the glass's ε∞, which are VASP's.", "check_against_measurements": {"summary": "This method failed its check, against internal photoemission from one group on 12 channels and photoemission from seven groups on silicon. Between channels, a change in the insulator's conduction edge over the channel's valence edge was 0.68 eV off (root mean square), where 0.5 was allowed and predicting no change gives 0.70. A change of insulator was 0.69 eV off for electrons, against 0.64, and 0.87 for holes, against 0.92. Without silica, both were about twice as far off as predicting no change. Against internal photoemission, the conduction edges of insulators other than silica lay 0.5 eV too low on silicon, on average, and 0.5 eV too high on germanium. Barriers for holes were 0.7 eV too high on average, and Al₂O₃'s and HfO₂'s on silicon 0.9 to 2.3 eV too high. Nine of the alloy channels weren't compared, SiGe among them. The channel's gap, which the barrier for electrons subtracts, is unchecked, as are the density, the permittivity and the bonds.", "properties": {}}, "caveats": ["The potential feels no long-range field, and it sets where the ions near the interface end up, and so the interface's dipole. Melting eight pairs again in r²SCAN moved their mean barriers by up to 0.7 eV, and the standard errors leave that out.", "A stack has a gap if r²SCAN gives it over 0.3 eV at its one k-point. The others are averaged in, and the mean is unsound if they are the majority.", "By our own rule, a cell is partly crystallised if its cations' strongest Bragg peak is over half a perfect crystal's. Glassy ones have 0.15 to 0.4 of it, and some lie between.", "The hybrid's gaps of these glasses can miss those of real films by about 2 eV either way. Silica's is 9.9 eV against a measured 8.9 (Afanas'ev and Stesmans, 2000)."], "this_stack": {"electron_barrier_ev": 0.764, "hole_barrier_ev": 2.525, "r2scan_gap_at_one_k_point_ev": 1.081}, "mean_of_all_stacks": {"electron_barrier_ev": 0.993, "hole_barrier_ev": 2.296, "percent_with_a_gap": 100.0}, "partly_crystallised": false, "strongest_bragg_peak_of_the_cations": 0.208, "mean_atom_of_the_channel_faces": {"bonds_to_insulator_anions": 2.062, "bonds_to_insulator_cations": 0.0, "bonds_along_the_face": 0.0, "share_with_under_four_bonds": 0.0}, "largest_force_left_ev_angstrom": 0.092, "quench_ps": 13.8, "structure_from_learned_potential": {"lattice_angstrom": [[11.229, 0.0, 0.0], [0.0, 11.229, 0.0], [0.0, 0.0, 30.854]], "sites_fractional": [["Ge", 0.993, 0.9807, 0.4622], ["Ge", 0.2659, 0.2713, 0.4562], ["Ge", 0.9995, 0.5165, 0.451], ["Ge", 0.235, 0.7212, 0.4574], ["Ge", 0.5088, 0.0096, 0.4401], ["Ge", 0.7179, 0.2096, 0.447], ["Ge", 0.4926, 0.4584, 0.4559], ["Ge", 0.7682, 0.7838, 0.4524], ["Ge", 0.361, 0.1287, 0.4054], ["Ge", 0.3808, 0.6113, 0.4126], ["Ge", 0.8805, 0.1109, 0.4104], ["Ge", 0.8682, 0.6334, 0.4066], ["Si", 0.1225, 0.3761, 0.4105], ["Si", 0.1272, 0.8714, 0.4133], ["Si", 0.623, 0.3645, 0.4044], ["Si", 0.6317, 0.8755, 0.4023], ["Si", 0.2426, 0.9939, 0.3651], ["Si", 0.2485, 0.4973, 0.3657], ["Si", 0.7538, 0.0003, 0.362], ["Si", 0.747, 0.4979, 0.3645], ["Ge", 0.9995, 0.2489, 0.3661], ["Ge", 0.0032, 0.7546, 0.3644], ["Ge", 0.4949, 0.2476, 0.3612], ["Ge", 0.4982, 0.7451, 0.365], ["Ge", 0.1264, 0.1236, 0.3185], ["Ge", 0.3736, 0.3764, 0.3185], ["Ge", 0.1264, 0.6236, 0.3185], ["Ge", 0.3736, 0.8764, 0.3185], ["Ge", 0.6264, 0.1236, 0.3185], ["Ge", 0.8736, 0.3764, 0.3185], ["Ge", 0.6264, 0.6236, 0.3185], ["Ge", 0.8736, 0.8764, 0.3185], ["Ge", 0.0014, 0.9986, 0.2719], ["Ge", 0.2486, 0.2514, 0.2719], ["Ge", 0.0014, 0.4986, 0.2719], ["Ge", 0.2486, 0.7514, 0.2719], ["Ge", 0.5014, 0.9986, 0.2719], ["Ge", 0.7486, 0.2514, 0.2719], ["Ge", 0.5014, 0.4986, 0.2719], ["Ge", 0.7486, 0.7514, 0.2719], ["Ge", 0.3736, 0.1236, 0.2265], ["Ge", 0.3736, 0.6236, 0.2265], ["Ge", 0.8736, 0.1236, 0.2265], ["Ge", 0.8736, 0.6236, 0.2265], ["Si", 0.1264, 0.3764, 0.2265], ["Si", 0.1264, 0.8764, 0.2265], ["Si", 0.6264, 0.3764, 0.2265], ["Si", 0.6264, 0.8764, 0.2265], ["Si", 0.2486, 0.9986, 0.182], ["Si", 0.2486, 0.4986, 0.182], ["Si", 0.7486, 0.9986, 0.182], ["Si", 0.7486, 0.4986, 0.182], ["Ge", 0.0014, 0.2514, 0.182], ["Ge", 0.0014, 0.7514, 0.182], ["Ge", 0.5014, 0.2514, 0.182], ["Ge", 0.5014, 0.7514, 0.182], ["Ge", 0.1264, 0.1236, 0.1365], ["Ge", 0.3736, 0.3764, 0.1365], ["Ge", 0.1264, 0.6236, 0.1365], ["Ge", 0.3736, 0.8764, 0.1365], ["Ge", 0.6264, 0.1236, 0.1365], ["Ge", 0.8736, 0.3764, 0.1365], ["Ge", 0.6264, 0.6236, 0.1365], ["Ge", 0.8736, 0.8764, 0.1365], ["Ge", 0.0001, 0.0044, 0.088], ["Ge", 0.2425, 0.255, 0.0888], ["Ge", 0.9983, 0.5004, 0.0909], ["Ge", 0.2492, 0.75, 0.0911], ["Ge", 0.4979, 0.0064, 0.0915], ["Ge", 0.7455, 0.2561, 0.0871], ["Ge", 0.5057, 0.4974, 0.0887], ["Ge", 0.7467, 0.7531, 0.0886], ["Ge", 0.3725, 0.1301, 0.0452], ["Ge", 0.3752, 0.6234, 0.0473], ["Ge", 0.8789, 0.1376, 0.041], ["Ge", 0.8647, 0.6108, 0.0444], ["Si", 0.1239, 0.3897, 0.0442], ["Si", 0.1364, 0.8813, 0.0462], ["Si", 0.622, 0.3798, 0.0374], ["Si", 0.6282, 0.894, 0.0471], ["Si", 0.2879, 0.9734, 0.0029], ["Si", 0.2637, 0.4955, 0.0006], ["Si", 0.7196, 0.0429, 0.0017], ["Si", 0.7733, 0.4747, 0.992], ["Ge", 0.9899, 0.2893, 0.9941], ["Ge", 0.994, 0.7555, 0.0095], ["Ge", 0.4675, 0.2681, 0.9925], ["Ge", 0.4878, 0.7734, 0.0087], ["Nb", 0.2496, 0.1994, 0.9272], ["O", 0.2728, 0.7364, 0.5116], ["O", 0.0415, 0.5274, 0.8882], ["N", 0.6334, 0.314, 0.9025], ["Nb", 0.0212, 0.6238, 0.7665], ["Hf", 0.1577, 0.4417, 0.8524], ["Hf", 0.2834, 0.8393, 0.7644], ["O", 0.8787, 0.8764, 0.4778], ["O", 0.539, 0.6036, 0.7784], ["Hf", 0.3335, 0.2593, 0.6466], ["N", 0.0988, 0.7507, 0.5802], ["N", 0.7603, 0.0113, 0.9492], ["N", 0.3754, 0.3711, 0.4804], ["O", 0.3384, 0.0147, 0.7605], ["O", 0.5914, 0.4818, 0.4998], ["O", 0.1122, 0.6077, 0.4787], ["O", 0.3548, 0.7517, 0.6137], ["Hf", 0.0368, 0.8905, 0.703], ["Nb", 0.1218, 0.1313, 0.5605], ["Hf", 0.8101, 0.7296, 0.8414], ["N", 0.7718, 0.7758, 0.9061], ["O", 0.1925, 0.9442, 0.8099], ["O", 0.379, 0.4492, 0.8223], ["O", 0.5607, 0.6214, 0.5792], ["O", 0.87, 0.8588, 0.0006], ["O", 0.7025, 0.3149, 0.6894], ["O", 0.7536, 0.887, 0.814], ["O", 0.9842, 0.7762, 0.8485], ["O", 0.115, 0.0554, 0.713], ["Hf", 0.0013, 0.1653, 0.8945], ["O", 0.8039, 0.36, 0.8357], ["O", 0.1938, 0.3132, 0.6864], ["O", 0.9526, 0.7943, 0.6615], ["O", 0.6838, 0.8054, 0.729], ["O", 0.9697, 0.0801, 0.8327], ["O", 0.4716, 0.1879, 0.5477], ["O", 0.7194, 0.5287, 0.9457], ["O", 0.0569, 0.043, 0.5089], ["O", 0.25, 0.0327, 0.9558], ["O", 0.435, 0.9461, 0.4845], ["Hf", 0.7503, 0.4229, 0.5175], ["O", 0.3416, 0.3838, 0.9825], ["N", 0.2034, 0.8489, 0.673], ["N", 0.4336, 0.831, 0.7152], ["O", 0.0319, 0.524, 0.577], ["Nb", 0.1471, 0.2071, 0.7315], ["O", 0.813, 0.3607, 0.7575], ["O", 0.4571, 0.7711, 0.8948], ["O", 0.684, 0.7282, 0.4956], ["O", 0.5014, 0.6242, 0.6729], ["Nb", 0.5862, 0.6645, 0.7242], ["O", 0.5722, 0.6982, 0.97], ["O", 0.2572, 0.6061, 0.8669], ["O", 0.5926, 0.3636, 0.7795], ["Hf", 0.6204, 0.6603, 0.9115], ["O", 0.7816, 0.3972, 0.5777], ["N", 0.0278, 0.5301, 0.7165], ["N", 0.2551, 0.2361, 0.7784], ["O", 0.4355, 0.3768, 0.6129], ["Hf", 0.0663, 0.9294, 0.8531], ["O", 0.942, 0.3208, 0.661], ["O", 0.6235, 0.0371, 0.8763], ["O", 0.611, 0.724, 0.8429], ["N", 0.4362, 0.2132, 0.9345], ["Nb", 0.4082, 0.3359, 0.7738], ["Hf", 0.1328, 0.6604, 0.913], ["Hf", 0.9408, 0.3836, 0.6013], ["Hf", 0.3071, 0.097, 0.8223], ["O", 0.0901, 0.0186, 0.6033], ["O", 0.2916, 0.9863, 0.5636], ["O", 0.9015, 0.4814, 0.4933], ["Hf", 0.8631, 0.4406, 0.696], ["O", 0.0848, 0.7887, 0.7543], ["N", 0.1932, 0.1144, 0.8779], ["Nb", 0.6566, 0.1467, 0.9186], ["O", 0.2678, 0.6615, 0.7343], ["O", 0.0095, 0.7476, 0.9505], ["N", 0.2441, 0.2311, 0.593], ["O", 0.8747, 0.5374, 0.6419], ["O", 0.2261, 0.2225, 0.5103], ["O", 0.1884, 0.8339, 0.8949], ["O", 0.2063, 0.5808, 0.9631], ["N", 0.3826, 0.8707, 0.9799], ["Hf", 0.4721, 0.0189, 0.7177], ["Hf", 0.791, 0.3991, 0.9013], ["O", 0.5613, 0.9697, 0.7805], ["O", 0.0305, 0.3029, 0.8508], ["Nb", 0.6652, 0.2395, 0.7385], ["Hf", 0.6519, 0.7557, 0.5573], ["Hf", 0.9005, 0.2362, 0.8043], ["O", 0.391, 0.7863, 0.8097], ["O", 0.2719, 0.3517, 0.8933], ["Hf", 0.2046, 0.8756, 0.6039], ["O", 0.8294, 0.2056, 0.9024], ["N", 0.8751, 0.3825, 0.9672], ["Hf", 0.9473, 0.6834, 0.6118], ["O", 0.7103, 0.5537, 0.7225], ["O", 0.1271, 0.5213, 0.796], ["Nb", 0.3313, 0.7396, 0.6759], ["O", 0.3081, 0.5123, 0.5617], ["O", 0.5732, 0.9085, 0.5682], ["N", 0.0899, 0.2339, 0.9492], ["N", 0.2685, 0.5608, 0.6556], ["Hf", 0.7261, 0.4862, 0.7956], ["O", 0.7648, 0.2625, 0.4974], ["O", 0.8104, 0.7408, 0.581], ["O", 0.4342, 0.2229, 0.8361], ["Hf", 0.343, 0.8978, 0.9138], ["Hf", 0.1672, 0.6168, 0.5453], ["Nb", 0.7363, 0.9527, 0.7555], ["O", 0.7459, 0.5565, 0.8622], ["Hf", 0.4253, 0.6263, 0.8389], ["Hf", 0.3563, 0.3183, 0.5483], ["O", 0.5049, 0.5295, 0.887], ["Hf", 0.4532, 0.014, 0.5428], ["O", 0.0108, 0.2627, 0.7552], ["O", 0.6117, 0.1055, 0.4671], ["O", 0.9857, 0.9834, 0.9107], ["Nb", 0.2223, 0.5079, 0.708], ["O", 0.406, 0.9849, 0.8611], ["N", 0.8632, 0.6174, 0.7879], ["O", 0.6209, 0.1453, 0.9837], ["Hf", 0.5575, 0.8987, 0.8386], ["O", 0.3936, 0.1056, 0.6679], ["O", 0.7662, 0.1363, 0.7777], ["O", 0.6544, 0.0615, 0.7122], ["O", 0.4938, 0.2008, 0.7409], ["Hf", 0.424, 0.559, 0.6105], ["O", 0.89, 0.9526, 0.7355], ["N", 0.3651, 0.423, 0.7268], ["Hf", 0.4572, 0.3462, 0.8826], ["O", 0.0022, 0.2418, 0.5669], ["Nb", 0.865, 0.881, 0.9389]]}, "structure_after_r2scan": {"lattice_angstrom": [[11.229, 0.0, 0.0], [0.0, 11.229, 0.0], [0.0, 0.0, 30.854]], "sites_fractional": [["Ge", 0.994, 0.9805, 0.4603], ["Ge", 0.2684, 0.2714, 0.4558], ["Ge", 0.0015, 0.5171, 0.4502], ["Ge", 0.2361, 0.722, 0.4568], ["Ge", 0.5134, 0.0108, 0.4409], ["Ge", 0.7193, 0.2122, 0.4473], ["Ge", 0.4926, 0.4606, 0.4559], ["Ge", 0.7724, 0.7824, 0.452], ["Ge", 0.3638, 0.1274, 0.4064], ["Ge", 0.3817, 0.6136, 0.4129], ["Ge", 0.88, 0.1128, 0.4105], ["Ge", 0.8701, 0.6323, 0.4062], ["Si", 0.1234, 0.3746, 0.4111], ["Si", 0.1286, 0.8713, 0.413], ["Si", 0.6224, 0.3657, 0.4051], ["Si", 0.634, 0.8761, 0.4033], ["Si", 0.2446, 0.9948, 0.3646], ["Si", 0.2497, 0.4977, 0.3657], ["Si", 0.7546, 0.0005, 0.3618], ["Si", 0.747, 0.4974, 0.364], ["Ge", 0.0001, 0.2496, 0.3655], ["Ge", 0.004, 0.7552, 0.3636], ["Ge", 0.4954, 0.2479, 0.3612], ["Ge", 0.4996, 0.7467, 0.3648], ["Ge", 0.1264, 0.1236, 0.3185], ["Ge", 0.3736, 0.3764, 0.3185], ["Ge", 0.1264, 0.6236, 0.3185], ["Ge", 0.3736, 0.8764, 0.3185], ["Ge", 0.6264, 0.1236, 0.3185], ["Ge", 0.8736, 0.3764, 0.3185], ["Ge", 0.6264, 0.6236, 0.3185], ["Ge", 0.8736, 0.8764, 0.3185], ["Ge", 0.0014, 0.9986, 0.2719], ["Ge", 0.2486, 0.2514, 0.2719], ["Ge", 0.0014, 0.4986, 0.2719], ["Ge", 0.2486, 0.7514, 0.2719], ["Ge", 0.5014, 0.9986, 0.2719], ["Ge", 0.7486, 0.2514, 0.2719], ["Ge", 0.5014, 0.4986, 0.2719], ["Ge", 0.7486, 0.7514, 0.2719], ["Ge", 0.3736, 0.1236, 0.2265], ["Ge", 0.3736, 0.6236, 0.2265], ["Ge", 0.8736, 0.1236, 0.2265], ["Ge", 0.8736, 0.6236, 0.2265], ["Si", 0.1264, 0.3764, 0.2265], ["Si", 0.1264, 0.8764, 0.2265], ["Si", 0.6264, 0.3764, 0.2265], ["Si", 0.6264, 0.8764, 0.2265], ["Si", 0.2486, 0.9986, 0.182], ["Si", 0.2486, 0.4986, 0.182], ["Si", 0.7486, 0.9986, 0.182], ["Si", 0.7486, 0.4986, 0.182], ["Ge", 0.0014, 0.2514, 0.182], ["Ge", 0.0014, 0.7514, 0.182], ["Ge", 0.5014, 0.2514, 0.182], ["Ge", 0.5014, 0.7514, 0.182], ["Ge", 0.1264, 0.1236, 0.1365], ["Ge", 0.3736, 0.3764, 0.1365], ["Ge", 0.1264, 0.6236, 0.1365], ["Ge", 0.3736, 0.8764, 0.1365], ["Ge", 0.6264, 0.1236, 0.1365], ["Ge", 0.8736, 0.3764, 0.1365], ["Ge", 0.6264, 0.6236, 0.1365], ["Ge", 0.8736, 0.8764, 0.1365], ["Ge", 0.001, 0.0026, 0.0886], ["Ge", 0.2429, 0.2536, 0.0894], ["Ge", 0.998, 0.4994, 0.0912], ["Ge", 0.2508, 0.7485, 0.0918], ["Ge", 0.4989, 0.0054, 0.0921], ["Ge", 0.747, 0.2539, 0.0873], ["Ge", 0.5066, 0.4957, 0.0892], ["Ge", 0.7482, 0.7518, 0.0893], ["Ge", 0.3705, 0.1259, 0.0454], ["Ge", 0.377, 0.6222, 0.0475], ["Ge", 0.88, 0.1333, 0.041], ["Ge", 0.8629, 0.6079, 0.044], ["Si", 0.1233, 0.386, 0.0448], ["Si", 0.1371, 0.8788, 0.0465], ["Si", 0.6223, 0.3757, 0.0377], ["Si", 0.6295, 0.8918, 0.0481], ["Si", 0.2883, 0.9688, 0.0031], ["Si", 0.265, 0.4909, 0.0028], ["Si", 0.7227, 0.0362, 0.0025], ["Si", 0.7736, 0.4676, 0.9927], ["Ge", 0.9911, 0.2838, 0.995], ["Ge", 0.9933, 0.7536, 0.0118], ["Ge", 0.4671, 0.2632, 0.9941], ["Ge", 0.4911, 0.7728, 0.0101], ["Nb", 0.2487, 0.1915, 0.9275], ["O", 0.2765, 0.7342, 0.511], ["O", 0.038, 0.5204, 0.8914], ["N", 0.6341, 0.3061, 0.903], ["Nb", 0.021, 0.6189, 0.7677], ["Hf", 0.1512, 0.4345, 0.8549], ["Hf", 0.2883, 0.831, 0.7662], ["O", 0.8828, 0.8748, 0.4773], ["O", 0.5629, 0.5964, 0.7802], ["Hf", 0.3354, 0.2583, 0.6458], ["N", 0.1077, 0.7447, 0.5808], ["N", 0.7576, 0.0009, 0.9501], ["N", 0.3758, 0.3721, 0.4804], ["O", 0.3412, 0.0065, 0.762], ["O", 0.5907, 0.4814, 0.5007], ["O", 0.1147, 0.6086, 0.4775], ["O", 0.3623, 0.747, 0.615], ["Hf", 0.0414, 0.8841, 0.7033], ["Nb", 0.1259, 0.1304, 0.5583], ["Hf", 0.8077, 0.7208, 0.842], ["N", 0.7783, 0.7629, 0.9074], ["O", 0.1967, 0.9335, 0.812], ["O", 0.3905, 0.4446, 0.8236], ["O", 0.568, 0.6224, 0.5808], ["O", 0.8709, 0.8571, 0.002], ["O", 0.7041, 0.3042, 0.6888], ["O", 0.7518, 0.8785, 0.8133], ["O", 0.9823, 0.7699, 0.846], ["O", 0.1153, 0.0508, 0.7145], ["Hf", 0.9996, 0.1568, 0.8951], ["O", 0.8015, 0.3481, 0.8359], ["O", 0.1966, 0.3105, 0.6856], ["O", 0.9593, 0.7847, 0.6623], ["O", 0.6856, 0.7993, 0.728], ["O", 0.9714, 0.0739, 0.8331], ["O", 0.4779, 0.1902, 0.5485], ["O", 0.7183, 0.5189, 0.9464], ["O", 0.0609, 0.0422, 0.507], ["O", 0.2491, 0.0248, 0.9557], ["O", 0.4435, 0.9456, 0.4859], ["Hf", 0.7527, 0.4278, 0.5172], ["O", 0.3454, 0.3814, 0.9844], ["N", 0.2085, 0.8468, 0.6724], ["N", 0.4348, 0.825, 0.7168], ["O", 0.0393, 0.5192, 0.5765], ["Nb", 0.1508, 0.2031, 0.7312], ["O", 0.8146, 0.3525, 0.7571], ["O", 0.4439, 0.75, 0.8991], ["O", 0.6919, 0.7255, 0.4963], ["O", 0.5017, 0.617, 0.6743], ["Nb", 0.5951, 0.6545, 0.7239], ["O", 0.5817, 0.7, 0.9722], ["O", 0.2558, 0.5951, 0.8694], ["O", 0.596, 0.3541, 0.7788], ["Hf", 0.6217, 0.6532, 0.9143], ["O", 0.7864, 0.3982, 0.5771], ["N", 0.0315, 0.5228, 0.7181], ["N", 0.2568, 0.228, 0.7789], ["O", 0.4383, 0.375, 0.613], ["Hf", 0.0659, 0.9203, 0.8532], ["O", 0.9443, 0.3125, 0.66], ["O", 0.6239, 0.0315, 0.877], ["O", 0.6088, 0.724, 0.8482], ["N", 0.4356, 0.2078, 0.9365], ["Nb", 0.4117, 0.3293, 0.7754], ["Hf", 0.1322, 0.6528, 0.9155], ["Hf", 0.9447, 0.3806, 0.6005], ["Hf", 0.3088, 0.0898, 0.8231], ["O", 0.0974, 0.0145, 0.6006], ["O", 0.3084, 0.9808, 0.5651], ["O", 0.9049, 0.4857, 0.4936], ["Hf", 0.87, 0.4329, 0.6956], ["O", 0.0867, 0.7838, 0.7546], ["N", 0.1927, 0.1087, 0.8777], ["Nb", 0.6561, 0.1401, 0.9202], ["O", 0.2678, 0.6568, 0.7348], ["O", 0.0115, 0.7422, 0.9529], ["N", 0.247, 0.2299, 0.5922], ["O", 0.8852, 0.5311, 0.6421], ["O", 0.2301, 0.2212, 0.5101], ["O", 0.1856, 0.8255, 0.8961], ["O", 0.2083, 0.5749, 0.9647], ["N", 0.3849, 0.8682, 0.9809], ["Hf", 0.4711, 0.0148, 0.7177], ["Hf", 0.791, 0.3909, 0.9015], ["O", 0.5635, 0.9679, 0.7802], ["O", 0.0265, 0.2971, 0.8521], ["Nb", 0.6677, 0.231, 0.7379], ["Hf", 0.66, 0.7553, 0.5577], ["Hf", 0.9027, 0.2297, 0.8036], ["O", 0.3972, 0.7757, 0.8107], ["O", 0.2712, 0.3451, 0.8932], ["Hf", 0.2121, 0.8733, 0.6031], ["O", 0.8302, 0.1998, 0.9062], ["N", 0.8755, 0.3764, 0.9685], ["Hf", 0.9555, 0.6777, 0.6116], ["O", 0.717, 0.546, 0.7183], ["O", 0.1255, 0.5193, 0.7992], ["Nb", 0.3337, 0.7362, 0.6768], ["O", 0.3149, 0.5127, 0.5618], ["O", 0.5863, 0.9098, 0.5689], ["N", 0.0903, 0.2257, 0.9498], ["N", 0.2704, 0.5557, 0.656], ["Hf", 0.7271, 0.4774, 0.7958], ["O", 0.7695, 0.2686, 0.4969], ["O", 0.8181, 0.7364, 0.5814], ["O", 0.4347, 0.2155, 0.8373], ["Hf", 0.3422, 0.887, 0.9143], ["Hf", 0.1724, 0.6134, 0.5441], ["Nb", 0.738, 0.9463, 0.7545], ["O", 0.7454, 0.5478, 0.8616], ["Hf", 0.4234, 0.6199, 0.8441], ["Hf", 0.3618, 0.3189, 0.5476], ["O", 0.5068, 0.5202, 0.8906], ["Hf", 0.4664, 0.0155, 0.5432], ["O", 0.0163, 0.2618, 0.7559], ["O", 0.6139, 0.1086, 0.4686], ["O", 0.9837, 0.9753, 0.9105], ["Nb", 0.2235, 0.5029, 0.708], ["O", 0.4074, 0.9741, 0.8622], ["N", 0.8624, 0.6097, 0.7878], ["O", 0.6253, 0.1413, 0.9853], ["Hf", 0.5601, 0.8966, 0.8375], ["O", 0.3905, 0.1042, 0.6692], ["O", 0.7708, 0.1281, 0.7764], ["O", 0.654, 0.0533, 0.7117], ["O", 0.4952, 0.1941, 0.7416], ["Hf", 0.43, 0.5583, 0.6107], ["O", 0.891, 0.9443, 0.7345], ["N", 0.3656, 0.4187, 0.7294], ["Hf", 0.4581, 0.3396, 0.8841], ["O", 0.0053, 0.2383, 0.5663], ["Nb", 0.8659, 0.8734, 0.9399]]}, "definitions": "The barrier for holes is the channel's valence edge less the insulator's, and that for electrons is the insulator's conduction edge less the channel's. By our own rule, the glass's valence edge passes over one filled level for every 20 anions, which in oxides usually puts it 0.2 to 0.7 eV under the highest, and with nitrogen can put it further. Its conduction edge passes over up to as many empty levels that are spread over fewer than ten atoms.", "run_times": ["r²SCAN and HSE06 on the channel's crystal in our DFT code (8 atoms): 227 s on 16 vCPUs (AMD EPYC).", "melt, quench and vibrations of the glass with PET-MAD, 6 runs (100 atoms): 852 to 2,712 s each on 4 vCPUs (AMD EPYC, Intel Xeon).", "r²SCAN relaxation of the glass in our DFT code, 6 runs (100 atoms): 165 to 1,984 s each on 16 vCPUs (AMD EPYC, Intel Xeon).", "levels of the glass in our DFT code, once with HSE06 and twice with dielectric-dependent PBE0, 6 runs (100 atoms): 348 to 822 s each on 16 vCPUs (AMD EPYC, Intel Xeon).", "melt and quench of the insulator on the channel with PET-MAD, 10 runs (221 atoms): 824 to 1,153 s each on 16 vCPUs (AMD EPYC, Intel Xeon).", "r²SCAN relaxation of the stack in our DFT code, 10 runs (221 atoms): 248 to 1,446 s each on 16 vCPUs (AMD EPYC, Intel Xeon)."]}